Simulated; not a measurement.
{"formula": "CaCuP2O7", "space_group": "P2_1/c", "property": "relaxed structure and ground state", "method": {"name": "HSEsol", "program": "dft", "in_general": "The crystal is relaxed with density functional theory in a plane-wave PAW code, using HSEsol, a hybrid of PBEsol with a quarter of exact exchange at short range, with spin. DFT starts from a learned potential's guess (PET-MAD or PET-OMat) where that lies near the starting structure, and from the starting structure too where the guess goes far. A few collinear magnetic orders are tried wherever a moment survives, and the relaxation keeps the starting symmetry unless such an order lowers it. All this is at 0 K, for perfectly ordered crystals, without zero-point energy, spin–orbit coupling, a Hubbard U or long-range dispersion forces. Here r²SCAN relaxes each crystal first and searches its magnetic orders. HSEsol then relaxes it again on a coarser k-mesh, and its energy is corrected to the usual mesh by the change that r²SCAN shows between the two. In HSE06, where we tested it, that leaves an error of about 2 meV per atom in an insulator, and up to 20 in a metal. Where both functionals give a crystal no moments and a gap of over 0.15 eV, and r²SCAN shows that the coarser mesh displaces its structure, that is corrected in the same way.", "caveats": ["HSEsol keeps HSE06's screening length, which HSE06's authors chose partly by its agreement with 13 solids' measured band gaps, and this crystal may have been among them."]}, "structure": {"cell": {"a": 5.191, "b": 7.995, "c": 13.178, "beta": 111.23}, "sites": [["Ca", "4e", 0.015, 0.1803, 0.2258], ["Cu", "4e", 0.3146, 0.64, 0.6111], ["P", "4e", 0.3271, 0.2017, 0.0158], ["P", "4e", 0.4147, 0.0272, 0.6658], ["O", "4e", 0.1136, 0.1882, 0.9036], ["O", "4e", 0.1829, 0.0433, 0.7082], ["O", "4e", 0.2522, 0.1018, 0.1003], ["O", "4e", 0.315, 0.1061, 0.5478], ["O", "4e", 0.3264, 0.6218, 0.7647], ["O", "4e", 0.3752, 0.6646, 0.4731], ["O", "4e", 0.4987, 0.6505, 0.1552]], "relaxed_in": "HSEsol", "starting_structure": "a measured one from the Crystallography Open Database", "before_relaxation": {"space_group": "P2_1/c", "cell": {"a": 5.21, "b": 8.057, "c": 13.285, "beta": 111.73}, "sites": [["Ca", "4e", 0.0114, 0.1772, 0.2236], ["Cu", "4e", 0.3122, 0.6406, 0.6102], ["P", "4e", 0.3276, 0.202, 0.016], ["P", "4e", 0.4125, 0.028, 0.6648], ["O", "4e", 0.1157, 0.1867, 0.9033], ["O", "4e", 0.1818, 0.045, 0.7071], ["O", "4e", 0.2519, 0.1021, 0.0995], ["O", "4e", 0.3106, 0.1067, 0.5465], ["O", "4e", 0.3269, 0.6207, 0.7653], ["O", "4e", 0.3735, 0.6662, 0.4715], ["O", "4e", 0.4934, 0.6492, 0.1542]]}}, "values": {"volume_Å3_per_atom": 11.59, "density_g_per_cm3": 3.62, "formation_energy_eV_per_atom": -2.424, "band_gap_eV": 4.22, "least_direct_gap_eV": 4.22, "magnetic_order": "antiferromagnetic", "net_spin_moment_μB_per_formula_unit": 0.0, "largest_atomic_spin_moment_μB": 0.78}, "measured": ["Measured at an unlisted temperature: a = 5.210 Å, b = 8.057 Å, c = 13.285 Å and β = 111.73° (Riou and Goreaud, Acta Crystallographica C, 1990; COD 1001428). The relaxed volume is 1.6% smaller. In the measured cell, the relaxed fractional coordinates put every atom within 0.04 Å of its measured place."], "notes_on_the_results": {"notes": ["Relaxed CaCuP₂O₇: space group P2_1/c, 44 atoms in the primitive cell, 11.59 Å³ per atom, 3.62 g/cm³", "Neighbours: Ca has 8 O at 2.38 to 2.85 Å [1 more O at 3.35 Å]. Cu has 5 O at 1.91 to 2.19 Å [distorted CuO₅ square pyramid]. P1 and P2 have 4 O at 1.50 to 1.60 Å. O1 and O6 have 1 P at 1.50 to 1.53 Å, 1 Cu at 1.96 to 2.19 Å and 1 Ca at 2.45 to 2.67 Å. O2 has 1 P at 1.50 Å and 2 Ca at 2.38 and 2.42 Å. O3 and O7 have 1 P at 1.51 to 1.53 Å, 1 Cu at 1.91 to 1.96 Å (P–O–Cu 119 to 136°) and 1 Ca at 2.45 to 2.47 Å. O4 has 2 P at 1.58 and 1.60 Å (128° apart). O5 has 1 P at 1.52 Å, 1 Cu at 2.01 Å (P–O–Cu 110°) and 2 Ca at 2.41 and 2.85 Å. The shortest Ca–Cu distance is 3.50 Å.", "Formation energy: −2.424 eV per atom, from fcc Ca (space group Fm-3m), fcc Cu (space group Fm-3m), black P (space group Cmce; measured enthalpies usually start from red P or else from white P, which lies higher) and O₂ molecules.", "Magnetism: undecided, since HSEsol can't rank its best parallel and opposed orders. The results here are for the one that is antiferromagnetic, with no net moment. Spins are parallel out to 5.19 Å, and opposed in all of the Cu–Cu pairs at 5.29 Å and in none at 6.74 Å. The spins form (001) layers 2.7 to 3.4 Å apart, two up and two down. The moments within atomic spheres, whose radii are about 0.4 of each atom's shortest bond and so grow with it, are Cu ±0.78, O3 ±0.04, O5 ±0.04, O6 ±0.05, O7 ±0.04 μB. r²SCAN searched the magnetic orders from six collinear starts, and its best with opposed spins was then relaxed in HSEsol, as were parallel spins. In HSEsol it lies 0.3 meV per Cu below them, which is too little to rank them. The order that can't be ranked against this one has a net moment. In r²SCAN itself, the best order with opposed spins lies 0.8 meV per Cu below parallel spins.", "r²SCAN had relaxed the crystal to 11.77 Å³ per atom.", "Band gap (HSEsol): 4.22 eV, direct, at the zone-boundary point k = (0.5, 0.5, −0.5). The conduction bands are as low at the zone-boundary point k = (0.5, 0, −0.5), to within 0.01 eV. On this structure r²SCAN's gap is 1.59 eV, and direct. Here k is in the reciprocal axes of the conventional cell."]}, "run_times": {"this_calculation": ["The learned potential PET-MAD, first guess at the structure, which DFT may not use (44 atoms): 16 s on 4 vCPUs (Intel Xeon).", "r²SCAN single point, 13 runs (44 atoms, spin-polarised): from 6 s (12 k-points, light settings) to 89 s (72 k-points) on 16 vCPUs, summing to 6.5 min.", "r²SCAN single point (44 atoms, 12 k-points, light settings): 18 s on 4 vCPUs (Intel Xeon).", "r²SCAN relaxation (44 atoms, 24 k-points, spin-polarised, 8 steps): 23 s on 16 vCPUs (AMD EPYC).", "HSEsol single point, 4 runs (44 atoms, 18 k-points, spin-polarised): 4.8 to 8.1 min each on 32 vCPUs, summing to 24 min.", "PBEsol+U single point, 4 runs (44 atoms, 6 k-points, spin-polarised): 21 to 33 s each on 4 vCPUs (Intel Xeon), summing to 1.8 min.", "PBEsol+U search for the lowest filling of the orbitals, 2 runs (44 atoms, 6 k-points, spin-polarised, light settings): 47 s to 6.6 min each on 4 vCPUs (Intel Xeon).", "HSEsol relaxation, 2 runs (44 atoms, 18 k-points, spin-polarised, 8 steps): 31 to 42 min each on 32 vCPUs (AMD EPYC).", "r²SCAN single point with band energies, 2 runs (44 atoms, 72 k-points, spin-polarised): 93 s (bands at 52 k-points) and 2.0 min (bands at 79 k-points) on 16 vCPUs (Intel Xeon).", "HSEsol single point with band energies (44 atoms, 16 k-points, bands at 1 k-point, spin-polarised): 11 min on 32 vCPUs (AMD EPYC).", "Together these used 62 vCPU-hours."]}}